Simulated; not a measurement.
{"material": "amorphous SiO₂/largely crystalline HfO₂ with an oxide layer of 75% Sn and 25% Ce", "family": "dipole layers between amorphous silica and largely crystalline hafnia", "design": {"dopant": "Sn", "codopant": "Ce", "share": 25}, "added_cations_1e14_per_cm2": {"Ce": 1.81, "Sn": 5.44}, "method": "Learned potentials made this structure. NEP89 quenched the two films, and PET-MAD relaxed them, and then, with every mass set to 25 u, melted the middle of the stack at 5000 K, held it at 3200 K for 4.5 ps, cooled it to 1400 K in 9 ps and then to 100 K, and relaxed it. r²SCAN at 500 eV (PAW, Γ point, dipole correction) then relaxed it for up to 12 steps, towards 0.12 eV/Å. Atoms tagged 0 stayed where the potentials put them, and those tagged 2 moved as one body. The undoped stacks' and crystalline oxides' values were calculated beforehand in the DFT code, with the same PAW files. A threshold shift is the vacuum step of a blank, which is the same stack with a layer of HfO₂, less this stack's.", "check_against_measurements": "This method missed its check: for six elements, differences between mean shifts were 0.32 V off, where 0.25 was allowed and predicting no change gives 0.44. That supports a large change's direction, and not its size. The other quantities are unchecked. No measured shift was compared for Ce. No measured shift was compared for Sn.", "limits": "There is no silicon channel, gate metal or fixed charge, and the layer was put at the interface by hand. The potentials have no explicit long-range electrostatics. PET-MAD's energies favour large dipoles more than r²SCAN's do, so it probably exaggerates differences between layers. The slab's free faces can set its gap. The melt's height is fixed by an assumed volume for each oxide, which the added thickness mostly repeats.", "note": "This is one small glass. Its step scatters from glass to glass by 0.6 to 1.2 V, depending on the layer, so only the mean of many is a prediction. A state's shares are as the DFT code divides it among the atoms, and another division would give other shares.", "zero_of_the_shifts": "The blank only adds HfO₂ to HfO₂, which should shift nothing, yet its vacuum step lies 0.26 ± 0.05 V from that of the stack with no layer, for an unknown cause. So the zero of these shifts is unsure by about that much, and those from the blank were mostly more negative than the measured ones. This layer's mean shift is negative from the blank and positive from the stack with no layer, so the calculation doesn't show which way it moves a threshold.", "threshold_shift_of_all_cells_V": {"mean": -0.17, "standard_error": 0.061, "cells": 120, "mean_from_the_stack_with_no_layer": 0.108}, "r2SCAN": {"vacuum_step_hafnia_less_silica_eV": -2.23, "slab_gap_eV": 2.269, "highest_filled_state_shares": {"O": 0.93, "Si": 0.02, "Hf": 0.0, "Ce": 0.04, "Sn": 0.01}, "lowest_empty_state_shares": {"O": 0.03, "Si": 0.0, "Hf": 0.0, "Ce": 0.97, "Sn": 0.0}, "threshold_shift_V": 0.4, "largest_force_left_eV_per_angstrom": 0.105, "dopants": {"Ce": {"effective_coordination_number": 3.63, "oxygen_bond_angstrom": 2.124, "share_of_its_oxygens_on_Si": 0.67, "share_of_its_oxygens_on_Hf": 0.17}, "Sn": {"effective_coordination_number": 5.54, "oxygen_bond_angstrom": 2.062, "share_of_its_oxygens_on_Si": 0.3, "share_of_its_oxygens_on_Hf": 0.67}}, "Si_O_Si_bridges": 41, "oxygens_on_one_Si": 14, "O_O_bonds": 0}, "structure_from_the_learned_potentials": {"cell_angstrom": [10.5, 10.5, 29.0], "elements": "O O Si O O Si O O O O Si Si O Si O O Si Si Si O Si O O O Si Si O O O O Si Si O O O O Si O O O O O Si O Si Si O Si O O O O Si O O O O O O O O Si O Si Si Si O O Si O O O O O Hf O O O O O O Hf Hf Hf Hf O Hf Hf O O O O O O O Hf O Hf O O O O O O Hf O Hf Hf O O Hf O Hf O O O O O Hf Hf Hf O O Hf O O O Hf O O O Hf Hf O O Hf O O O O Hf Hf O O O O Ce Sn O O O Sn O Sn O Ce O O O O Sn O Sn O O O Sn O", "tags": "100111001101111001110010100101000110100000010100001100010110011111110101211221212111122111112222212112211222112221221111111122221112212212112222111111111111111111111111", "positions_angstrom": [[10.266, 5.616, 10.454], [4.109, 6.675, 7.245], [1.584, 4.051, 7.768], [10.385, 10.432, 11.94], [7.617, 5.782, 10.732], [1.134, 4.779, 10.786], [2.352, 7.379, 5.492], [8.678, 5.124, 7.385], [3.831, 1.876, 10.016], [8.252, 3.707, 9.333], [1.629, 8.667, 6.212], [9.065, 6.205, 11.388], [1.202, 8.233, 12.234], [1.612, 9.497, 9.083], [5.473, 9.097, 11.797], [1.655, 8.47, 7.838], [7.398, 9.168, 8.301], [2.122, 7.038, 12.747], [6.669, 10.034, 11.207], [8.103, 2.549, 16.504], [3.836, 0.393, 6.07], [2.869, 3.189, 7.3], [2.704, 4.982, 16.042], [0.127, 3.354, 7.604], [2.006, 3.614, 15.552], [7.943, 5.652, 6.021], [7.91, 9.407, 5.201], [0.362, 8.946, 9.889], [6.96, 10.434, 7.381], [2.065, 5.761, 11.736], [5.672, 6.67, 7.665], [6.789, 10.482, 5.76], [5.194, 10.15, 5.52], [1.58, 0.637, 8.739], [5.862, 7.981, 14.201], [5.534, 3.272, 6.426], [10.458, 8.903, 11.455], [0.074, 8.82, 5.724], [6.182, 8.06, 8.36], [6.534, 6.389, 6.333], [7.602, 4.289, 5.149], [2.514, 9.981, 5.818], [3.943, 3.288, 6.07], [3.124, 9.689, 9.752], [9.007, 8.393, 5.927], [4.75, 8.737, 13.236], [3.984, 0.674, 7.675], [2.973, 6.073, 6.239], [8.116, 2.613, 7.052], [3.692, 1.853, 5.316], [0.63, 3.884, 14.652], [1.797, 4.406, 9.351], [9.042, 3.619, 7.9], [3.614, 4.779, 5.416], [7.008, 1.477, 5.116], [3.62, 7.577, 12.977], [8.846, 6.849, 5.374], [1.293, 0.557, 14.437], [9.276, 5.54, 12.854], [8.65, 8.45, 7.525], [5.913, 5.393, 8.633], [3.214, 0.722, 9.087], [6.13, 1.02, 10.873], [7.965, 0.53, 13.703], [5.125, 2.287, 10.95], [6.936, 4.65, 9.748], [9.211, 7.832, 11.532], [5.905, 3.618, 10.451], [7.038, 2.917, 5.886], [7.498, 9.578, 9.866], [1.665, 5.462, 6.99], [6.652, 5.862, 19.911], [0.457, 5.905, 23.878], [9.215, 2.501, 20.065], [2.383, 4.078, 19.789], [8.097, 7.646, 21.869], [5.377, 0.651, 22.064], [1.187, 7.688, 18.126], [8.142, 2.394, 23.824], [4.017, 9.25, 20.078], [0.452, 2.405, 23.883], [5.421, 9.521, 18.526], [2.603, 7.551, 19.75], [2.183, 6.921, 16.357], [6.76, 7.692, 15.857], [0.45, 9.408, 23.884], [6.849, 4.145, 23.451], [7.762, 7.644, 19.786], [9.261, 9.473, 20.254], [1.349, 0.281, 18.018], [9.103, 7.798, 18.272], [9.354, 0.618, 18.218], [8.097, 4.143, 21.866], [8.141, 9.391, 23.83], [5.376, 4.15, 22.061], [1.599, 7.656, 23.455], [0.127, 0.653, 22.067], [2.631, 0.502, 19.729], [2.847, 7.662, 21.868], [3.945, 2.284, 20.217], [1.482, 2.186, 19.811], [8.097, 0.642, 21.871], [5.376, 7.654, 22.063], [5.161, 1.984, 16.284], [5.107, 2.412, 18.534], [0.124, 7.655, 22.068], [4.261, 2.401, 22.35], [6.848, 7.646, 23.454], [3.997, 0.58, 18.209], [6.308, 4.056, 18.084], [1.597, 0.655, 23.458], [8.146, 5.89, 23.824], [9.512, 2.4, 22.352], [4.146, 10.047, 13.985], [5.7, 2.399, 23.878], [2.893, 9.407, 23.828], [5.963, 9.509, 16.505], [1.592, 2.46, 16.655], [7.811, 4.174, 19.701], [0.003, 9.354, 18.665], [10.316, 5.968, 18.458], [8.191, 10.15, 15.1], [8.67, 4.823, 17.924], [7.963, 0.811, 19.784], [2.848, 4.154, 21.865], [2.898, 5.906, 23.819], [2.895, 2.409, 23.827], [9.514, 5.9, 22.352], [6.647, 2.456, 19.977], [0.269, 6.171, 16.435], [3.973, 5.969, 20.222], [9.51, 9.402, 22.356], [6.846, 0.646, 23.455], [6.576, 0.77, 18.215], [5.704, 5.899, 23.875], [4.265, 5.902, 22.346], [9.179, 5.92, 20.218], [0.126, 4.15, 22.067], [1.409, 5.911, 19.914], [1.45, 9.308, 20.093], [1.602, 4.153, 23.453], [4.26, 9.403, 22.354], [5.699, 9.399, 23.882], [2.847, 0.66, 21.872], [3.637, 7.16, 17.937], [3.071, 2.738, 14.637], [0.524, 1.769, 12.898], [0.241, 2.144, 18.17], [0.668, 4.103, 18.486], [6.789, 9.507, 19.985], [4.551, 2.558, 12.417], [6.956, 0.897, 16.187], [6.519, 1.237, 14.157], [5.134, 5.828, 18.446], [1.456, 6.643, 14.222], [2.891, 0.294, 15.653], [0.856, 3.389, 11.57], [6.306, 7.7, 18.264], [6.354, 4.174, 14.576], [9.012, 1.727, 13.509], [10.147, 5.664, 14.586], [3.828, 4.101, 18.399], [5.087, 2.747, 14.288], [8.287, 6.152, 15.432], [2.527, 8.78, 15.866], [5.865, 6.03, 16.496], [7.347, 4.435, 16.281], [7.744, 10.11, 12.415]]}, "structure_after_r2SCAN": {"cell_angstrom": [10.5, 10.5, 29.0], "elements": "O O Si O O Si O O O O Si Si O Si O O Si Si Si O Si O O O Si Si O O O O Si Si O O O O Si O O O O O Si O Si Si O Si O O O O Si O O O O O O O O Si O Si Si Si O O Si O O O O O Hf O O O O O O Hf Hf Hf Hf O Hf Hf O O O O O O O Hf O Hf O O O O O O Hf O Hf Hf O O Hf O Hf O O O O O Hf Hf Hf O O Hf O O O Hf O O O Hf Hf O O Hf O O O O Hf Hf O O O O Ce Sn O O O Sn O Sn O Ce O O O O Sn O Sn O O O Sn O", "tags": "100111001101111001110010100101000110100000010100001100010110011111110101211221212111122111112222212112211222112221221111111122221112212212112222111111111111111111111111", "positions_angstrom": [[10.255, 5.554, 10.426], [4.109, 6.675, 7.245], [1.584, 4.051, 7.768], [10.332, 10.283, 12.032], [7.582, 5.736, 10.716], [1.108, 4.696, 10.762], [2.352, 7.379, 5.492], [8.678, 5.124, 7.385], [3.756, 1.898, 9.977], [8.242, 3.688, 9.326], [1.629, 8.667, 6.212], [9.036, 6.12, 11.345], [1.231, 8.113, 12.096], [1.555, 9.519, 9.059], [5.472, 8.967, 11.748], [1.655, 8.47, 7.838], [7.398, 9.168, 8.301], [2.098, 6.923, 12.703], [6.622, 9.972, 11.17], [8.062, 2.323, 16.481], [3.836, 0.393, 6.07], [2.869, 3.189, 7.3], [2.619, 4.787, 15.975], [0.127, 3.354, 7.604], [1.931, 3.419, 15.48], [7.943, 5.652, 6.021], [7.91, 9.407, 5.201], [0.282, 9.003, 9.858], [6.96, 10.434, 7.381], [2.05, 5.619, 11.741], [5.672, 6.67, 7.665], [6.789, 10.482, 5.76], [5.194, 10.15, 5.52], [1.538, 0.647, 8.671], [5.849, 7.785, 14.121], [5.534, 3.272, 6.426], [10.436, 8.805, 11.424], [0.074, 8.82, 5.724], [6.182, 8.06, 8.36], [6.534, 6.389, 6.333], [7.602, 4.289, 5.149], [2.514, 9.981, 5.818], [3.943, 3.288, 6.07], [3.044, 9.725, 9.774], [9.007, 8.393, 5.927], [4.748, 8.587, 13.177], [3.984, 0.674, 7.675], [2.973, 6.073, 6.239], [8.116, 2.613, 7.052], [3.692, 1.853, 5.316], [0.569, 3.705, 14.565], [1.814, 4.375, 9.347], [9.042, 3.619, 7.9], [3.614, 4.779, 5.416], [7.008, 1.477, 5.116], [3.6, 7.439, 12.942], [8.846, 6.849, 5.374], [1.226, 0.402, 14.425], [9.216, 5.416, 12.798], [8.65, 8.45, 7.525], [5.913, 5.393, 8.633], [3.162, 0.729, 9.053], [6.009, 0.927, 10.837], [7.973, 0.526, 13.604], [5.072, 2.244, 10.897], [6.908, 4.61, 9.724], [9.198, 7.739, 11.523], [5.888, 3.551, 10.404], [7.038, 2.917, 5.886], [7.508, 9.563, 9.86], [1.665, 5.462, 6.99], [6.522, 5.574, 19.848], [0.317, 5.628, 23.781], [9.084, 2.232, 19.994], [2.246, 3.813, 19.694], [7.958, 7.369, 21.772], [5.237, 0.374, 21.967], [1.077, 7.459, 18.035], [8.002, 2.117, 23.727], [3.902, 8.984, 19.975], [0.312, 2.128, 23.786], [5.332, 9.252, 18.41], [2.486, 7.296, 19.659], [2.1, 6.725, 16.282], [6.67, 7.345, 15.783], [0.31, 9.131, 23.788], [6.71, 3.869, 23.354], [7.633, 7.359, 19.693], [9.132, 9.203, 20.16], [1.229, 0.032, 17.914], [8.975, 7.54, 18.184], [9.238, 0.361, 18.135], [7.958, 3.866, 21.769], [8.002, 9.114, 23.733], [5.237, 3.874, 21.964], [1.46, 7.379, 23.358], [-0.013, 0.376, 21.97], [2.522, 0.237, 19.619], [2.707, 7.385, 21.772], [3.815, 1.994, 20.114], [1.35, 1.919, 19.69], [7.957, 0.366, 21.774], [5.237, 7.377, 21.966], [5.1, 1.724, 16.212], [5.004, 2.14, 18.443], [-0.015, 7.378, 21.972], [4.122, 2.124, 22.253], [6.708, 7.369, 23.357], [3.893, 0.296, 18.096], [6.194, 3.786, 18.009], [1.458, 0.379, 23.362], [8.007, 5.613, 23.727], [9.373, 2.123, 22.256], [4.154, 9.899, 13.933], [5.561, 2.122, 23.781], [2.753, 9.13, 23.732], [6.11, 9.236, 16.445], [1.495, 2.261, 16.568], [7.693, 3.899, 19.623], [-0.118, 9.098, 18.585], [10.201, 5.72, 18.364], [8.32, 10.186, 14.983], [8.531, 4.622, 17.844], [7.841, 0.544, 19.694], [2.708, 3.877, 21.768], [2.758, 5.629, 23.722], [2.755, 2.132, 23.73], [9.375, 5.623, 22.255], [6.519, 2.189, 19.904], [0.17, 5.959, 16.352], [3.84, 5.69, 20.138], [9.371, 9.126, 22.259], [6.706, 0.369, 23.359], [6.472, 0.527, 18.129], [5.564, 5.622, 23.778], [4.125, 5.626, 22.25], [9.059, 5.656, 20.128], [-0.013, 3.874, 21.97], [1.29, 5.652, 19.803], [1.325, 9.06, 20.004], [1.462, 3.876, 23.356], [4.12, 9.126, 22.257], [5.56, 9.122, 23.785], [2.708, 0.383, 21.775], [3.52, 6.871, 17.878], [3.008, 2.55, 14.582], [0.484, 1.666, 12.843], [0.125, 1.883, 18.03], [0.515, 3.835, 18.404], [6.668, 9.24, 19.875], [4.507, 2.521, 12.37], [6.942, 0.661, 16.107], [6.486, 1.101, 14.101], [5.007, 5.537, 18.375], [1.372, 6.549, 14.162], [2.826, 0.106, 15.583], [0.801, 3.298, 11.51], [6.15, 7.397, 18.205], [6.293, 3.956, 14.531], [8.94, 1.774, 13.333], [10.092, 5.483, 14.504], [3.701, 3.825, 18.315], [5.022, 2.535, 14.239], [8.2, 5.921, 15.361], [2.647, 8.536, 15.848], [5.715, 5.741, 16.422], [7.269, 4.181, 16.225], [7.709, 10.073, 12.355]]}, "run_times": ["melt and quench of 2 cells with the learned potential PET-MAD, 64 runs (168 atoms): 2,030 to 7,468 s each on 4 vCPUs (AMD EPYC, Intel Xeon).", "r²SCAN relaxation, 128 runs (168 atoms): 374 to 7,427 s each on 16 vCPUs (AMD EPYC, Intel Xeon).", "HSE06 single point, 3 runs (168 atoms): 549 to 1,929 s each on 16 vCPUs (AMD EPYC, Intel Xeon)."]}